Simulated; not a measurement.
{"formula": "Ti5Ga3O", "space_group": "P6_3/mcm", "property": "Bader charges", "method": {"name": "r²SCAN, with Bader's analysis of the density", "program": "our DFT code", "known_error": "In our tests on over 100 crystals, our DFT code's and VASP's mean charges of an element differed by 0.01 e in the median, and by about 0.3 e at most, in perchlorates, where our DFT code's match a calculation with all the electrons."}, "notes": ["Sites are numbered by element in the order of the structure's list, and are given only where an element's atoms differ by 0.05 e or more.", "A Bader charge is not an oxidation state: in a salt it's usually smaller, and in an alloy it also counts how the atoms share the space.", "Our own script averages the atoms' charges, and gives any maximum of the density on a bond between two like atoms of a non-metal or metalloid to those atoms.", "Electrons between the atoms, as in an electride, count as an atom's unless the density has a maximum there."], "caution": "The crystal's structure or ground state is in some doubt; see the notes after the results.", "values": {"mean_charges_e": {"Ti": 1.23, "Ga": -1.58, "O": -1.43}, "charges_of_unlike_sites_e": {"Ti1": 1.07, "Ti2": 1.34}, "mean_basin_volumes_Å3": {"Ti": 11.1, "Ga": 21.4, "O": 10.4}}, "structure": {"cell": {"a": 7.536, "c": 5.278}, "sites": [["Ti", "4d", "1/3", "2/3", 0], ["Ti", "6g", 0.2307, 0, 0.25], ["Ga", "6g", 0.5961, 0, 0.25], ["O", "2b", 0, 0, 0]], "relaxed_in": "r²SCAN", "starting_structure": "a calculated one from the Open Quantum Materials Database"}, "ground_state": {"method": "r²SCAN", "program": "our DFT code", "energy_above_hull_meV_per_atom": 0, "magnetic_order": "antiferromagnetic", "kind_of_order_is_decided_in_this_method": false}, "notes_on_the_results": {"notes": ["The remaining notes are on the crystal's structure and ground state.", "The magnetic order is undecided, since the lowest states are too close to rank with confidence. DFT often gives a metal weak moments that the real one lacks, so this one's may not be real."]}, "run_times": {"this_property": ["Our DFT code, r²SCAN single point with Bader charges (36 atoms, 240 k-points, spin-polarised): 13 min on 32 vCPUs (AMD EPYC)."]}}